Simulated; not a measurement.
{"formula": "Ba6Rh2P", "space_group": "C2/m", "property": "magnetic moments under pressure", "method": {"name": "r²SCAN+rVV10, from cells of slightly less and more volume with the shape and atoms relaxed, at 0 K", "program": "dft", "known_error": "In our tests of r²SCAN on three strongly magnetic metals, the net moment's fall with pressure was within 12% of the measured one in two of them, but three times too small in YFe₂, and in 29 crystals whose d ln m/d ln V was 1 or more, another meta-GGA found no magnetic order in half, and typically differed by a factor of two in the rest."}, "caution": "Some of these results are doubtful; see the notes after them.", "structure": {"cell": {"a": 17.209, "b": 5.269, "c": 7.666, "beta": 110.77}, "sites": [["Ba", "4i", 0.1686, 0, -0.125], ["Ba", "4i", 0.1688, 0, 0.377], ["Ba", "4i", 0.4998, 0, 0.7449], ["Rh", "4i", 0.335, 0, 0.3404], ["P", "2a", 0, 0, 0]], "relaxed_in": "r²SCAN+rVV10", "starting_structure": "a calculated one from the Alexandria database"}, "values": {"log_moment_slope_with_log_volume": null, "hydrostatic_bulk_modulus_GPa": null}, "ground_state": {"method": "r²SCAN+rVV10", "program": "dft", "energy_above_hull_meV_per_atom": 31, "magnetic_order": "ferromagnetic", "kind_of_order_is_decided_in_this_method": false}, "notes_on_the_results": {"notes": ["Under pressure the energy jumps in a strained cell, as it does where the electrons end in another state, so the numbers that follow may be far off, and don't count as results. With 2% less and more volume (steps of 0.02 in ln V), and the shape and atoms relaxed, in the same magnetic order, the pressure changes by +0.55 and −0.53 GPa, which is a bulk modulus of 27.0 GPa. Each 1% of volume changes a by 0.27%, b by 0.21% and c by 0.41%, and the angles too. The integral of the spin density's size, which is 0.10 μB per atom, changes by +9.74% when squeezed and by +17.66% when stretched, but some spins turn over, so no slope is given.", "Its elastic constants didn't settle whether the structure is mechanically stable, and these results are for it with its symmetry kept.", "The remaining notes are on the crystal's structure and ground state.", "The crystal's relaxation moved far from the starting structure.", "The crystal's strongest bonds, judged by their lengths, formed layers before its relaxation, and now form a three-dimensional network.", "The magnetic order is undecided, since a rougher run with opposed spins, which are slight within the atomic spheres, ended near or below parallel spins and wasn't followed up. DFT often gives a metal weak moments that the real one lacks, so this one's may not be real."]}, "run_times": {"this_property": ["r²SCAN+rVV10 relaxation in a fixed cell, 9 runs (9 atoms, 315 k-points, spin-polarised): from 1.7 min to 4.9 min (both of those: 4 steps) on 16 vCPUs, summing to 26 min."]}}